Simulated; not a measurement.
{"formula": "Cd2NiF6", "space_group": "P4_2/mnm", "property": "magnetic ordering temperature, exchange couplings and magnons", "method": {"name": "r²SCAN+U (U = 2.4 eV on Ni) fit to collinear orders' energies, with a classical Monte Carlo", "program": "The DFT code and UppASD 6.0.2", "known_error": "On oxides and fluorides with a U it was mostly too low, and came within a quarter of the measured ordering temperature for 7 of 9 in our first test but only 1 of 11 in a second, where it gave 0.1 to 2 times the measured one, and it was far too high for a ferromagnetic iodide."}, "notes": ["These values belong to the calculated collinear order, which may well not be the real one, and another order would have others.", "The couplings are from the energies of collinear orders, with the relaxed crystal held. 10 runs were made, in cells of up to 36 atoms. The k-meshes have 24 to 75 points.", "The model leaves out anisotropy, which can hold a collinear order against a small gain.", "The Curie–Weiss temperature is much rougher than an ordering temperature, and can have the wrong sign where couplings compete.", "A coupling's neighbours are the number of such pairs that an atom of its first site has, on average.", "With the same couplings, quantum spins S would have mean-field and Curie–Weiss temperatures (S + 1)/S times as large as these classical ones.", "With a U the couplings and magnons may still be too strong. Classical spins order too low, which can hide that in the temperature.", "The remaining notes are on the crystal's structure and ground state.", "In our tests on five chlorides and bromides, the gap in r²SCAN with a U was up to 1.5 eV too narrow. We have tested no fluoride, whose gap may be several eV too narrow.", "r²SCAN+U can choose the wrong magnetic order, or give one to a crystal that really has none."], "caution": "Some of these results are doubtful; see the notes after them.", "structure": {"cell": {"a": 4.965, "c": 10.058}, "sites": [["Cd", "4e", 0, 0, 0.3342], ["Ni", "2a", 0, 0, 0], ["F", "4f", 0.2868, 0.2868, 0], ["F", "8j", 0.3136, 0.3136, 0.347]], "relaxed_in": "r²SCAN+U (U = 2.4 eV on Ni)", "starting_structure": "a calculated one from the Alexandria database"}, "values": {"neel_temperature_K": null, "mean_field_temperature_K": null, "curie_weiss_temperature_K": -1.7, "model_keeps_the_order": false, "magnon_bandwidth_meV": null, "mean_spins_with_what_they_induce_μB": {"Ni": 2.0}, "chief_couplings": [{"pair": "Ni–Ni", "distance_Å": 4.96, "neighbours": 4, "spins": "half opposed", "J_meV": -0.05}, {"pair": "Ni–Ni", "distance_Å": 6.13, "neighbours": 8, "spins": "half opposed", "J_meV": 0.03}, {"pair": "Ni–Ni", "distance_Å": 7.02, "neighbours": 2, "spins": "opposed", "J_meV": -0.23}]}, "ground_state": {"method": "r²SCAN+U", "program": "dft", "energy_above_hull_meV_per_atom": 41, "magnetic_order": "antiferromagnetic", "kind_of_order_is_decided_in_this_method": false}, "notes_on_the_results": {"notes": ["They are fitted to E = −Σ J e·e over pairs of unit vectors, so a positive J favours parallel spins. There are 3 couplings, out to 7.0 Å, which take in those of longer bonds. The fit has no separate term for one bond within that reach, at 7.02 Å, so its coupling is either missing or taken in by others. The fit misses the energies by 0.00 meV per spin, where those energies span 0.64 meV per spin.", "All of one atom's couplings add up to: Ni +0.45 meV. In such a sum each counts as positive where it favours this order. In the model, parallel spins lie 0.44 meV per spin above this order, with the structure held.", "Cooled in UppASD, the model ends in a spiral or canted state, 0.01 meV per spin below this order. That gain is 3.4% of the cooled state's energy. In that state the Ni–Ni pairs at 4.96 Å that are parallel in this order have a mean cosine of 0.00, and the Ni–Ni pairs at 6.13 Å that are opposed in this order have a mean cosine of +0.08.", "In a classical Monte Carlo (UppASD) the cooled state orders at 0.31 K, against 1.8 K in mean field. Since that state isn't the collinear order that was calculated, neither of its temperatures is given as a value. In one direction its order has next to no stiffness, since its layers or chains are hardly coupled or since couplings cancel, and a lone layer or chain of such spins never quite orders. So the Monte Carlo's figure is only an estimate: the temperature at which the order spreads across the finite sample that was simulated, or across one of its layers. Whether and where the real crystal orders would depend on its anisotropy and on quantum fluctuations, which are left out.", "The remaining notes are on the crystal's structure and ground state.", "The magnetic order is undecided, since the lowest states are too close to rank with confidence."]}, "run_times": {"this_property": ["r²SCAN+U single point, 8 runs (36 atoms, spin-polarised): from 14 s (32 k-points) to 28 s (36 k-points) on 16 vCPUs (Intel Xeon), summing to 2.7 min.", "r²SCAN+U single point, 2 runs (18 atoms, 75 k-points, spin-polarised): 20 to 28 s each on 4 vCPUs (Intel Xeon).", "UppASD, classical Heisenberg Monte Carlo temperature scan with the model's ground state (4 spins and 28 couplings per cell, supercells of some thousands of spins): 58 s on 16 vCPUs (AMD EPYC).", "Together these used 62 vCPU-minutes."]}}